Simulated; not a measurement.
{"formula": "KLiOsBr6", "space_group": "P-31c", "property": "effective masses", "method": {"name": "r²SCAN+rVV10 without spin–orbit coupling or phonons, as the bare bands' conductivity masses, averaged over each edge's carriers at 300 K", "program": "The DFT code and BoltzTraP2 26.3.1"}, "notes": ["A carrier's mass is the harmonic mean over directions.", "The distance to the next band is the least at one k-point, among the states within 0.1 eV of the edge.", "A density-of-states mass is that of one band with both spins which would hold as many carriers.", "The moments are held in their order, which a real crystal may have lost at 300 K. Another order, even of nearly the same energy, can halve or double a heavy mass.", "Coordinates of k are in the reciprocal axes of the conventional cell.", "The remaining notes are on the crystal's structure and ground state.", "The ground state's two gaps alone don't show whether spin–orbit coupling has inverted the bands.", "Without a U, the gap in r²SCAN+rVV10 of a compound with moments on an open d shell can be several times too narrow.", "With spin–orbit coupling a gap in r²SCAN+rVV10 is usually too narrow, unless the bands are inverted, so it needn't be nearer the real one than the gap without.", "The magnetic orders were compared without spin–orbit coupling, which is strong on Os, and can change which is lowest.", "r²SCAN+rVV10 can choose the wrong magnetic order, or give one to a crystal that really has none."], "caution": "Some of these results are doubtful; see the notes after them.", "values": {"electron_mass_mₑ": 8.4, "electron_masses_by_direction_mₑ": {"in the ab plane": 9.1, "along c": 7.2}, "electron_density_of_states_mass_mₑ": 7.0, "effective_density_of_conduction_states_at_300_K_per_cm3": 4.7e+20, "conduction_bottom_at": "near k = (0.29, 0.29, 0.15)", "distance_to_the_next_conduction_band_of_its_spin_eV": 0.0, "distance_to_the_conduction_bottom_of_the_other_spin_eV": 1.69, "hole_mass_mₑ": 7.0, "hole_masses_by_direction_mₑ": {"in the ab plane": 7.2, "along c": 6.7}, "hole_density_of_states_mass_mₑ": 7.1, "effective_density_of_valence_states_at_300_K_per_cm3": 4.7e+20, "valence_top_at": "near k = (0.29, 0.29, 0.15)", "distance_to_the_next_valence_band_of_its_spin_eV": 0.0, "distance_to_the_valence_top_of_the_other_spin_eV": 0.45}, "structure": {"cell": {"a": 6.733, "c": 13.891}, "sites": [["K", "2b", 0, 0, 0], ["Li", "2c", "1/3", "2/3", 0.25], ["Os", "2d", "2/3", "1/3", 0.25], ["Br", "12i", 0.0204, 0.3801, 0.6453]], "relaxed_in": "r²SCAN+rVV10", "starting_structure": "a calculated one from the Alexandria database"}, "ground_state": {"method": "r²SCAN+rVV10", "program": "dft", "energy_above_hull_meV_per_atom": 55, "magnetic_order": "ferromagnetic", "kind_of_order_is_decided_in_this_method": false}, "notes_on_the_results": {"notes": ["Spin–orbit coupling, which is left out, takes much of r²SCAN+rVV10's gap, so the real masses may be far from these, and even several times lighter.", "The gap of these bands, 0.35 eV, is well under HSE06's, 1.43, so their edges may be other states than the real ones, or have other shapes.", "The remaining notes are on the crystal's structure and ground state.", "The magnetic order is undecided, since the lowest states are too close to rank with confidence.", "By the formula's charges, its Os has four 5d electrons, and in an octahedron spin–orbit coupling usually leaves such an ion with no moment (J = 0). So the real crystal may well have no moments on Os, and no order of them. In our tests K₂OsBr₆ and Ba₂YIrO₆ kept their moments even with the coupling, though both are really non-magnetic (Warzanowski et al., doi:10.1103/PhysRevB.108.125120, 2023; and Hammerath et al., arXiv:1707.06027, 2017)."], "on_the_method": {"known_error": "We have no test on magnets or on bands as narrow as its electrons' and holes', whose masses depend strongly on the functional, and whose real carriers often hop as small polarons."}}, "run_times": {"this_property": ["r²SCAN+rVV10 single point with band energies, 6 runs (18 atoms, 96 k-points, spin-polarised): from 17 s (bands at 1 k-point) to 75 s (bands at 320 k-points) on 16 vCPUs (Intel Xeon), summing to 4.9 min.", "BoltzTraP2, band interpolation and Boltzmann transport (18 atoms, 8 bands, 164 irreducible k-points): 3 s on 4 vCPUs (Intel Xeon).", "Together these used 79 vCPU-minutes."]}}